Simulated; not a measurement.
{"formula": "Ag5In2F12", "space_group": "C2/m", "property": "effective masses", "method": {"name": "r²SCAN without spin–orbit coupling or phonons, as the bare bands' conductivity masses, averaged over each edge's carriers at 300 K", "program": "The DFT code and BoltzTraP2 26.3.1"}, "notes": ["A carrier's mass is the harmonic mean over directions.", "The distance to the next band is the least at one k-point, among the states within 0.1 eV of the edge.", "A density-of-states mass is that of one band with both spins which would hold as many carriers.", "Spin–orbit coupling on its heavy atoms can change the masses markedly.", "The moments are held in their order, which a real crystal may have lost at 300 K. Another order, even of nearly the same energy, can halve or double a heavy mass.", "Values are capped at 50 mₑ. A heavier mass is only rough, and the interpolation's noise can make it far too light.", "Coordinates of k are in the reciprocal axes of the conventional cell.", "The remaining notes are on the crystal's structure and ground state.", "r²SCAN can choose the wrong magnetic order, or give one to a crystal that really has none."], "caution": "Some of these results are doubtful; see the notes after them.", "structure": {"cell": {"a": 12.411, "b": 7.518, "c": 6.513, "beta": 119.65}, "sites": [["Ag", "2a", 0, 0, 0], ["Ag", "4i", 0.2681, 0, 0.5256], ["Ag", "4i", 0.3004, 0, 0.973], ["In", "4h", 0, 0.25, 0.5], ["F", "4i", 0.0927, 0, 0.6935], ["F", "4i", 0.494, 0, 0.6878], ["F", "8j", 0.0798, 0.1879, 0.2745], ["F", "8j", 0.1885, 0.3039, 0.726]], "relaxed_in": "r²SCAN", "starting_structure": "a calculated one from the Alexandria database"}, "values": {"electron_mass_mₑ": 18, "electron_masses_by_direction_mₑ": {"along b": 12, "at 23° from the normal to the ab plane": 13, "at 3° from [10−1]": "over 50"}, "electron_density_of_states_mass_mₑ": 12, "effective_density_of_conduction_states_at_300_K_per_cm3": 1.1e+21, "conduction_bottom_at": "Γ", "distance_to_the_next_conduction_band_of_its_spin_eV": 1.16, "distance_to_the_conduction_bottom_of_the_other_spin_eV": 1.14, "hole_mass_mₑ": 6.9, "hole_masses_by_direction_mₑ": {"at 3° from the normal to the bc plane": 2.5, "at 3° from c": 49, "along b": "over 50"}, "hole_density_of_states_mass_mₑ": 13, "effective_density_of_valence_states_at_300_K_per_cm3": 1.1e+21, "valence_top_at": "zone-boundary point k = (1, 0, −0.5)", "distance_to_the_next_valence_band_of_its_spin_eV": 0.05, "distance_to_the_valence_top_of_the_other_spin_eV": 0.02}, "ground_state": {"method": "r²SCAN", "program": "dft", "energy_above_hull_meV_per_atom": 57, "magnetic_order": "ferromagnetic", "kind_of_order_is_decided_in_this_method": false}, "notes_on_the_results": {"notes": ["Electrons, whose edge lies at Γ: 12.0 mₑ along b, 13.3 at 23° from the normal to the ab plane and 120 at 3° from [10−1], with a harmonic mean of 18.0. Their density-of-states mass, that of one band with both spins which would hold as many carriers as all their valleys do, is 12.3 mₑ. At the edge's own wavevector, the next band of its spin lies 1.16 eV higher. Among the states within 0.1 eV of the edge, that vertical distance is no smaller. The other spin's edge lies about 1.14 eV higher.", "Holes, whose edge lies at the zone-boundary point k = (1, 0, −0.5): 2.52 mₑ at 3° from the normal to the bc plane, 49.0 at 3° from c and 63 along b, with a harmonic mean of 6.94. Their density-of-states mass, that of one band with both spins which would hold as many carriers as all their valleys do, is 12.5 mₑ. At the edge's own wavevector, the next band of its spin lies 0.26 eV lower. Among the states within 0.1 eV of the edge, that vertical distance falls to about 0.05 eV. The other spin's edge lies about 0.02 eV lower.", "The gap of these bands, 0.31 eV, is well under HSE06's, 1.72, so their edges may be other states than the real ones, or have other shapes.", "The remaining notes are on the crystal's structure and ground state.", "The magnetic order is undecided, since the lowest states are too close to rank with confidence.", "Without a U, the gap in r²SCAN of a compound with moments on an open d shell can be several times too narrow."], "on_the_method": {"known_error": "We have no test on magnets or on bands as narrow as its electrons' and holes', whose masses depend strongly on the functional, and whose real carriers often hop as small polarons."}}, "run_times": {"this_property": ["r²SCAN single point with band energies, 6 runs (19 atoms, 144 k-points, spin-polarised): from 18 s (bands at 1 k-point) to 61 s (bands at 320 k-points) on 16 vCPUs (AMD EPYC), summing to 3.8 min.", "BoltzTraP2, band interpolation and Boltzmann transport (19 atoms, 13 bands, 376 irreducible k-points): 8 s on 4 vCPUs (AMD EPYC).", "Together these used 62 vCPU-minutes."]}}